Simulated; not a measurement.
{"material": "amorphous InGaZnO₄", "defect": "Se in place of Ga", "method": "These results are calculated by density functional theory, in the hybrid HSE06 unless a key names another functional. The film is modelled by 6 periodic cells, with no surface, which were chosen from 8 for a low energy and a wide gap. First the learned potential PET-MAD-S 1.6 quenched them from the melt at about 60 K/ps, with springs to keep hot anions from pairing. r²SCAN then aged each by keeping whichever of over 100 local disturbances lowered it, and r²SCAN+rVV10 relaxed it to zero stress. Plain r²SCAN then relaxed its atoms once more. Each site is a random Ga atom of a cell. The film only relaxes about the defect, and isn't melted or annealed with it, so an impurity that was there during growth may be bonded otherwise. Our plane-wave PAW DFT code relaxed each charge at fixed volume and spin, first in r²SCAN (500 eV) from distorted starts and from the neighbouring charges' structures, and then in HSE06 (450 eV) from the best of those, at the k-point (¼, ¼, ¼), with Γ too for the band edges. Spin–orbit coupling and zero-point motion are left out. Charged cells have Kumagai and Oba's correction, and vertical levels that of Gake et al., both in our own code, with the film's dielectric constants from perturbation theory in r²SCAN, at Γ in one to three of its cells.", "known_error": "In our tests, mostly on vacancies, H and main-group guests in oxides and nitrides, a site's thermodynamic level in HSE06 moved by 0.05 eV in VASP at the same structures (root mean square), by 0.2 in a cell four times as large, and by 0.2 with 60% more starts, which moved a mean of six sites by 0.1. Most hardly moved, and a few by 1 eV or more. Those starts moved HSE06's vertical levels by 0.4 eV, and formation energies in both HSE06 and r²SCAN by 0.2, apart from two sites in Si₃N₄. Where we compared them, HSE06's gaps of such cells lay from about 1.5 eV under measured ones (SiO₂ and AlN) to about 1 over (Nb₂O₅), so whether a level near an edge is in a real film's gap isn't settled.", "check_against_measurements": "In HSE06, eleven vertical levels in amorphous oxides were 0.9 eV from measured absorption, photoemission and detrapping energies (root mean square), which misses our bar of 0.6, though an absorption also has the attraction that these leave out. The error in a change was 1.2 eV, against 2.1 for predicting none. HSE06's thermodynamic levels in two silicate glasses failed against redox potentials in melts: under 80% of pairs were in order, and changes were worse than predicting none. A melt compensates each charge and these cells don't, and the errors follow the defect's charge, by about 1 eV for each unit.", "definitions": "A level is the Fermi level at which two relaxed charges are equal in energy, whatever barrier lies between them. A vertical level keeps the atoms of its first charge, and has no attraction between electron and hole. Each method's edges are its own highest filled and lowest empty levels of the same cell with nothing added. They can be tail states, and they and the film's own traps can lie on the miscoordinated atoms that a fast quench leaves. U is the level at which a charge gains an electron less that at which it loses one. It is given only at sites where every carrier is on or beside the defect, and the spin on the Se changes in both steps with no bond between anions made or broken, so its mean needn't be the difference of the mean levels. A carrier counts as spread if under about half of it lies in a sphere of 15 atoms' volume. So small a cell can't hold a shallow, hydrogen-like state. A state with no unpaired electron is spin-restricted. Each method has its own state of each charge, which is the lowest that it found, except that one with a spread carrier has to be 0.7 eV lower to count, and one with a carrier trapped elsewhere 0.5 eV. Charges that weren't tried can be lower, as the film itself can trap further carriers. A bond is any contact within 0.45 Å of the covalent radii's sum that no third atom bridges at over 80°. Formation energies have the Fermi level at the method's own valence edge, and exchange atoms with trigonal Se and α-Ga. They leave out what the glass itself gained, where undoing the defect shows a gain. If the Se held all the change, its formal valence would be the charge plus 3. An atom's spin or share is that in its Voronoi cell.", "charges_tried": ["+3", "+2", "+1", "0"], "site": "1 of 6", "place_angstrom": [4.98, 7.7, 8.51], "bonds_of_the_Ga_that_was_there_in_r2scan": "O at 1.93, O at 1.93, O at 1.98, O at 1.99, O at 2.05, O at 2.07 Å", "the_host_cells_atoms_by_number_of_bonds_in_r2scan": {"Ga": {"4": 6, "5": 8, "6": 1}, "In": {"5": 6, "6": 9}, "O": {"2": 1, "3": 20, "4": 38, "5": 1}, "Zn": {"4": 11, "5": 3, "6": 1}}, "structure_before_relaxing_made_from_the_r2scan_host": {"lattice_angstrom": [[10.942, -0.154, -0.306], [-0.154, 10.827, 0.158], [-0.302, 0.157, 10.75]], "positions_angstrom": {"Ga1": [3.92, 10.62, 8.98], "Ga2": [4.67, 2.75, 1.48], "Ga3": [8.18, 0.43, 5.32], "Ga4": [5.01, 9.77, 6.33], "Ga5": [0.41, 10.18, 9.8], "Ga6": [7.88, 6.59, 10.1], "Ga7": [2.89, 10.76, 1.01], "Ga8": [5.82, 5.01, 3.67], "Ga9": [0.45, 5.38, 10.34], "Ga10": [8.26, 3.6, 6.56], "Ga11": [8.92, 6.56, 2.73], "Ga12": [6.26, 7.88, 3.9], "Ga13": [7.44, 6.81, 6.64], "Ga14": [8.37, 9.06, 1.46], "In15": [-0.2, 1.94, 5.29], "In16": [5.55, 2.37, 5.08], "In17": [5.66, 10.84, 2.97], "In18": [5.35, 5.43, 0.11], "In19": [1.69, 7.91, 7.05], "In20": [1.86, 0.28, 6.72], "In21": [2.35, 1.67, 3.27], "In22": [3.07, 6.03, 2.58], "In23": [0.12, 4.09, 2.6], "In24": [2.75, 7.51, -0.29], "In25": [2.45, 4.02, 5.53], "In26": [0.57, 8.9, 2.4], "In27": [7.82, 9.44, 8.82], "In28": [8.68, 3.73, 10.2], "In29": [10.15, 1.23, 0.97], "O30": [9.84, 9.07, 9.24], "O31": [10.08, 5.34, 3.38], "O32": [4.79, 6.64, 4.02], "O33": [7.09, 9.92, 10.76], "O34": [3.82, 6.34, 9.24], "O35": [3.52, 3.52, 7.54], "O36": [9.29, 3.31, 8.1], "O37": [1.39, 9.42, 11.23], "O38": [9.79, 8.13, 3.26], "O39": [4.58, 4.26, 5.17], "O40": [9.6, 5.67, 9.81], "O41": [1.33, 4.12, 9.21], "O42": [6.87, 3.57, 4.03], "O43": [8.33, 0.29, 7.45], "O44": [0.33, 1.56, 7.42], "O45": [2.93, 1.9, 1.26], "O46": [1.66, 6.07, 0.93], "O47": [4.3, 7.04, 1.15], "O48": [4.81, 9.42, 4.46], "O49": [6.53, 3.07, 7.01], "O50": [3.78, 11.0, 7.17], "O51": [2.11, 4.25, 3.4], "O52": [8.77, 2.26, 5.42], "O53": [2.21, -0.34, 2.62], "O54": [9.93, 10.03, 1.48], "O55": [2.04, 1.89, 5.3], "O56": [8.43, 5.36, 6.09], "O57": [6.29, 0.52, 5.81], "O58": [7.02, 4.96, 10.36], "O59": [2.82, 0.84, 9.75], "O60": [5.72, 6.28, 7.21], "O61": [6.14, 7.41, 10.08], "O62": [4.22, 3.69, 10.53], "O63": [6.76, 8.94, 2.45], "O64": [2.45, 5.96, 6.43], "O65": [1.06, 6.87, 9.0], "O66": [7.18, 8.17, 5.47], "O67": [4.83, 4.52, 2.15], "O68": [5.95, 9.24, 7.88], "O69": [6.26, 1.79, 1.43], "O70": [7.18, 6.3, 3.23], "O71": [4.48, 1.68, 3.42], "O72": [1.47, 9.47, 5.53], "O73": [0.13, 1.08, 10.25], "O74": [8.47, 7.42, 11.72], "O75": [7.66, 0.65, 3.5], "O76": [-0.36, 7.47, 6.56], "O77": [9.75, 10.63, 5.23], "O78": [3.97, 8.96, 9.68], "O79": [1.44, 9.65, 8.36], "O80": [11.18, 1.84, 2.84], "O81": [5.44, 1.08, 9.13], "O82": [4.58, 10.18, 1.33], "O83": [0.31, 4.06, 5.92], "O84": [2.0, 7.68, 3.3], "O85": [8.15, 7.33, 8.29], "O86": [9.11, 3.06, 1.6], "O87": [3.84, 8.24, 6.88], "O88": [8.72, 1.49, -0.64], "O89": [0.32, 3.55, 0.58], "Zn90": [0.23, 3.51, 7.78], "Zn91": [1.79, 2.4, -0.31], "Zn92": [9.68, 1.3, 8.42], "Zn93": [5.19, 4.44, 7.19], "Zn94": [7.72, 2.47, 2.73], "Zn95": [6.65, 0.99, 10.67], "Zn96": [2.66, 5.19, 8.29], "Zn97": [6.65, 1.21, 7.69], "Zn98": [10.31, 8.85, 5.02], "Zn99": [5.57, 8.6, 0.63], "Zn100": [10.29, 5.62, 5.32], "Zn101": [4.0, 2.49, 9.1], "Zn102": [2.89, 9.17, 4.14], "Zn103": [4.2, 6.64, 5.83], "Zn104": [10.15, 7.34, 8.29], "Se105": [4.98, 7.7, 8.51]}}, "gap_in_hse06_ev": 2.77, "gap_in_r2scan_ev": 1.57, "levels": [{"charges": "+3/+2", "above_valence_edge_in_hse06_ev": 1.73, "below_conduction_edge_in_hse06_ev": 1.04, "above_valence_edge_in_r2scan_ev": 0.59}, {"charges": "+2/+1", "above_valence_edge_in_hse06_ev": 0.93, "below_conduction_edge_in_hse06_ev": 1.84, "above_valence_edge_in_r2scan_ev": 0.08}, {"charges": "+1/0", "above_valence_edge_in_hse06_ev": 3.59, "below_conduction_edge_in_hse06_ev": -0.82, "above_valence_edge_in_r2scan_ev": 2.58, "notes_on_hse06": ["Here it lies above the conduction edge, so charge 0 is at best metastable."]}, {"charges": "+3/+1", "above_valence_edge_in_hse06_ev": 1.33, "below_conduction_edge_in_hse06_ev": 1.44, "above_valence_edge_in_r2scan_ev": 0.33}], "vertical_levels": [{"from_charge": "+2", "to_charge": "+3", "above_valence_edge_in_hse06_ev": 0.02, "below_conduction_edge_in_hse06_ev": 2.75}, {"from_charge": "+2", "to_charge": "+1", "above_valence_edge_in_hse06_ev": 2.3, "below_conduction_edge_in_hse06_ev": 0.47}, {"from_charge": "+1", "to_charge": "+2", "above_valence_edge_in_hse06_ev": -0.2, "below_conduction_edge_in_hse06_ev": 2.97, "notes_on_hse06": ["Here it lies within the valence band."]}, {"from_charge": "0", "to_charge": "+1", "above_valence_edge_in_hse06_ev": 1.22, "below_conduction_edge_in_hse06_ev": 1.55}], "u_by_charge_in_hse06_ev": {"+2": -0.8, "+1": 2.66}, "states_in_hse06": [{"charge": "+3", "unpaired_electrons": 0, "lowest_of_the_charges_tried_at_fermi_levels": "below 1.33 eV", "formation_energy_in_r2scan_ev": 2.64, "correction_included_in_hse06_ev": 1.44, "bonds_of_the_added_Se": "O at 1.75, O at 1.77, O at 1.78, O at 1.79, O at 1.83, O at 1.89 Å", "unpaired_electrons_tried_in_either_method": [0, 2], "starts": {"HSE06": 1, "r²SCAN": 14}, "largest_force_ev_per_angstrom": 0.027, "relaxed_positions_of_atoms_that_moved_over_0.15_angstrom": {"Ga6": [8.0, 6.54, 10.03], "Ga9": [0.45, 5.24, 10.44], "Ga13": [7.59, 6.84, 6.67], "In19": [1.57, 7.96, 6.95], "In27": [7.95, 9.45, 8.94], "O34": [3.98, 6.41, 9.03], "O38": [9.63, 8.14, 3.12], "O47": [4.36, 7.03, 1.0], "O60": [5.79, 6.43, 7.27], "O61": [6.08, 7.43, 9.78], "O65": [1.21, 6.92, 8.88], "O66": [7.5, 8.14, 5.39], "O68": [6.03, 9.03, 7.79], "O72": [1.75, 9.46, 5.54], "O74": [8.34, 7.38, 11.65], "O78": [4.1, 8.88, 9.49], "O79": [1.61, 9.71, 8.39], "O87": [3.95, 8.14, 7.04], "Zn96": [2.51, 5.3, 8.23], "Zn98": [9.58, 8.69, 5.03], "Zn103": [4.1, 6.6, 5.72]}}, {"charge": "+2", "unpaired_electrons": 1, "carriers": "on or beside the defect", "formation_energy_in_r2scan_ev": 3.23, "correction_included_in_hse06_ev": 0.69, "bonds_of_the_added_Se": "O at 1.79, O at 1.85, O at 1.86, O at 1.89, O at 1.93, O at 2.31 Å", "atoms_with_most_spin": [{"atom": "Se105", "spin": 0.2}, {"atom": "O61", "spin": 0.19, "from_the_added_atom_angstrom": 1.9, "bonds": "Se at 1.93, Ga at 2.04, Zn at 2.08, In at 2.31 Å"}, {"atom": "O68", "spin": 0.16, "from_the_added_atom_angstrom": 1.9, "bonds": "Se at 1.89, Ga at 1.95, In at 2.20 Å"}, {"atom": "O60", "spin": 0.14, "from_the_added_atom_angstrom": 2.3, "bonds": "Ga at 1.86, Zn at 1.91, Zn at 2.05, Se at 2.31 Å"}], "unpaired_electrons_tried_in_either_method": [1], "starts": {"HSE06": 1, "r²SCAN": 11}, "largest_force_ev_per_angstrom": 0.018, "relaxed_positions_of_atoms_that_moved_over_0.15_angstrom": {"In19": [1.57, 7.96, 6.97], "O38": [9.62, 8.15, 3.15], "O60": [5.77, 6.25, 7.01], "O66": [7.48, 8.13, 5.41], "O72": [1.73, 9.47, 5.55], "O87": [3.91, 8.23, 7.05], "Zn98": [9.56, 8.68, 5.06], "Zn99": [5.61, 8.57, 0.79]}}, {"charge": "+1", "unpaired_electrons": 0, "carriers": "on or beside the defect", "lowest_of_the_charges_tried_at_fermi_levels": "above 1.33 eV", "formation_energy_in_r2scan_ev": 3.31, "correction_included_in_hse06_ev": 0.2, "bonds_of_the_added_Se": "O at 1.78, O at 1.78, O at 1.82, O at 2.23, O at 2.28 Å", "unpaired_electrons_tried_in_either_method": [0, 2], "starts": {"HSE06": 1, "r²SCAN": 28}, "largest_force_ev_per_angstrom": 0.038, "relaxed_positions_of_atoms_that_moved_over_0.15_angstrom": {"Ga1": [4.22, 10.63, 8.88], "Ga3": [8.24, 0.49, 5.19], "Ga4": [5.23, 9.76, 6.27], "O59": [3.0, 0.7, 9.69], "O60": [5.71, 6.02, 7.04], "O61": [6.1, 7.34, 10.46], "O66": [6.8, 8.25, 5.72], "O68": [5.86, 9.66, 8.07], "O70": [7.18, 6.37, 3.46], "O81": [5.53, 1.25, 9.1], "O85": [7.97, 7.39, 8.38], "O87": [3.92, 8.15, 7.08], "Zn93": [5.16, 4.24, 7.18], "Zn99": [5.55, 8.49, 0.87]}}, {"charge": "0", "unpaired_electrons": 1, "carriers": "on or beside the defect", "formation_energy_in_r2scan_ev": 5.89, "bonds_of_the_added_Se": "O at 1.80, O at 1.80, O at 2.22 Å", "atoms_with_most_spin": [{"atom": "Se105", "spin": 0.56}, {"atom": "O61", "spin": 0.18, "from_the_added_atom_angstrom": 2.4, "bonds": "Ga at 1.91, Zn at 1.94, In at 2.13 Å"}], "unpaired_electrons_tried_in_either_method": [1], "starts": {"HSE06": 1, "r²SCAN": 18}, "largest_force_ev_per_angstrom": 0.016, "relaxed_positions_of_atoms_that_moved_over_0.15_angstrom": {"Ga1": [4.14, 10.59, 8.91], "In18": [5.4, 5.36, 0.25], "In24": [2.63, 7.49, -0.16], "O48": [4.92, 9.49, 4.31], "O59": [2.94, 0.71, 9.71], "O60": [5.71, 6.07, 7.02], "O61": [6.16, 7.31, 10.57], "O66": [7.02, 8.21, 5.62], "O68": [5.74, 9.57, 7.99], "O72": [1.32, 9.57, 5.51], "O78": [3.92, 8.83, 9.61], "O85": [7.97, 7.36, 8.37], "O87": [3.64, 8.46, 6.27], "Zn93": [5.13, 4.3, 7.14], "Zn99": [5.54, 8.48, 0.89], "Zn102": [2.93, 9.08, 4.31], "Se105": [4.83, 7.65, 8.6]}}]}